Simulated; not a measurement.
{"pair": "H–Cd", "atomic_numbers": [1, 48], "series": ["Short-range repulsion between H and another atom", "Short-range repulsion between Cd and another atom"], "about": "The energy of two neutral atoms as they're pushed together, over that of the separate atoms in the same method. It sets how an ion scatters and slows in plasma etching, sputtering and implantation. Each value is that of the lowest electronic state found with the nuclei at rest. A real collision can be too fast to stay in that state, and can eject electrons, and in a solid the neighbours change the last few eV.", "method": "All-electron calculations in PySCF, spin-unrestricted, with scalar relativity (spin-free X2C), Gaussian nuclei, density fitting and no spin–orbit coupling. The basis is Dyall's uncontracted all-electron triple-zeta one, to which we added even-tempered diffuse functions, and d and f functions in its gaps. It has no counterpoise correction. Of the functionals, r²SCAN is the main one, and only ωB97M-V has a term for dispersion.", "search": "At each distance r²SCAN searched the spins and the numbers of filled σ, π, δ and φ orbitals, in the like double-zeta basis, with real orbitals and the symmetry C2v. It moved one electron at a time, tried the neighbouring distances' configurations and orbitals, and tried opposite spins on the two atoms. The other methods ranked up to twelve of its configurations within 2 eV of its lowest, in that basis. Its own lowest few and each of theirs were then run in the triple-zeta basis, where each method gives its lowest. They all start from r²SCAN's orbitals, so they can miss a state that it puts higher or lacks, as where Hartree–Fock would part the two spins further, or slide into another of the same symmetry. No solution's stability was tested, so one may be a saddle point, and too high. For each free atom, up to eight within 2 eV were run in every method. A d-block atom was also run from every high-spin filling of its s and d orbitals, and of their hybrids. Under about 100 eV, Hartree–Fock then made a like search of its own for the pair, and gives the lower of its two results. MP2 and CCSD(T) weren't run on that search's states.", "correlated_methods": "CCSD(T) is unrestricted MP2 in the triple-zeta basis, plus the difference between CCSD(T) and MP2 in the double-zeta one, without its highest empty orbitals. For the pair it's the lowest over the configurations that are lowest in r²SCAN, ωB97M-V or MP2. A run with an amplitude over 0.6 has broken down, and isn't counted, for the pair or for an atom. CCSD(T) also needs the same Hartree–Fock determinant in both bases. So under 100 eV it isn't given where a jump in the difference between their MP2 correlation energies suggests otherwise, as at about 0.2% of points. MP2 and CCSD(T) correlate the outer 31 of the 49 electrons, and are given only at distances where a gap still lies between those and the rest. In MP2 tests of four heavy pairs that freeze shallow shells, that raised the repulsion by up to 4% at 20 to 110 eV, and by up to 16% at a few eV.", "formulas": "ZBL, Kr–C and Molière aren't calculations of this pair. They're the general screened Coulomb formulas that simulators of sputtering and implantation use, with the last two on Firsov's screening length, as in SDTrimSP's manual (Mutzke et al., report IPP 2019-02).", "numerical_checks": "A sample of 89 pairs was searched again, about twice as widely. Atoms with open d shells are the hardest to search, and there is one such atom in 39 of those pairs, and two in 14. Of the sample's 1845 distances, the second search was over 0.05 eV lower at 5 (at worst by 0.08 eV, for Mg–La at 2.2 Å, or 4% of its energy of 2.11 eV), and the first at 4 (at worst by 0.12 eV, for Br–Zr at 2 Å, or 7.1% of its energy of -1.67 eV). At 24 test geometries of 12 pairs, a much finer grid, exact integrals on the same density, and dropping fewer nearly dependent functions each moved r²SCAN's repulsion by at most 0.004 eV, and at most 0.7%.", "lab_check": "This sort of pair hasn't been checked against measurements, which we have only for pairs of noble gases. Pairs of noble gases missed our check against 26 curves of 14 pairs, which were fitted to the scattering of fast beams between 1954 and 1974, and mostly come from one review (Leonas, Sov. Phys. Usp. 15, 266 (1973)). At the middles of those curves, from 0.4 to 78 eV, r²SCAN's closest approach is off by a mean 5.4% (the mark was 5%, the signed mean is +3.7% and the worst 13%), CCSD(T)'s by 5.4% and the ZBL formula's by 9.7%. In its changes between pairs, of a mean 0.61 Å, r²SCAN is off by 21% (the mark was a third), with the right sign in 219 of the 222 over 0.1 Å.", "free_atoms_in_r²SCAN": {"H": {"spin": 1, "highest_filled_level_eV": -8.03}, "Cd": {"spin": 0, "highest_filled_level_eV": -5.84}}, "energies_eV": [{"distance_Å": 0.05, "r²SCAN": 9011.5, "LDA": 9011.8, "PBE0": 9011.4, "ωB97M-V": 9011.5, "Hartree–Fock": 9011.9, "MP2": 9011.7, "CCSD(T)": 9011.6, "ZBL": 9469.3, "Kr–C": 9398.3, "Molière": 8937.6}, {"distance_Å": 0.07, "r²SCAN": 5628.7, "LDA": 5628.6, "PBE0": 5628.5, "ωB97M-V": 5628.6, "Hartree–Fock": 5629.0, "MP2": 5628.8, "CCSD(T)": 5628.7, "ZBL": 5951.4, "Kr–C": 5862.5, "Molière": 5582.0}, {"distance_Å": 0.1, "r²SCAN": 3274.5, "LDA": 3274.2, "PBE0": 3274.2, "ωB97M-V": 3274.3, "Hartree–Fock": 3274.7, "MP2": 3274.5, "CCSD(T)": 3274.4, "ZBL": 3495.1, "Kr–C": 3405.1, "Molière": 3252.6}, {"distance_Å": 0.125, "r²SCAN": 2262.2, "LDA": 2262.2, "PBE0": 2262.1, "ωB97M-V": 2262.1, "Hartree–Fock": 2262.5, "MP2": 2262.2, "CCSD(T)": 2262.1, "ZBL": 2442.3, "Kr–C": 2361.8, "Molière": 2260.2}, {"distance_Å": 0.15, "r²SCAN": 1643.7, "LDA": 1643.8, "PBE0": 1643.7, "ωB97M-V": 1643.7, "Hartree–Fock": 1644.0, "MP2": 1643.7, "CCSD(T)": 1643.6, "ZBL": 1790.9, "Kr–C": 1722.7, "Molière": 1651.1}, {"distance_Å": 0.2, "r²SCAN": 971.9, "LDA": 971.6, "PBE0": 971.8, "ωB97M-V": 971.8, "Hartree–Fock": 972.4, "MP2": 971.8, "CCSD(T)": 971.8, "ZBL": 1056.8, "Kr–C": 1012.0, "Molière": 974.9}, {"distance_Å": 0.25, "r²SCAN": 633.2, "LDA": 632.7, "PBE0": 633.2, "ωB97M-V": 633.2, "Hartree–Fock": 634.0, "MP2": 633.3, "CCSD(T)": 633.3, "ZBL": 675.8, "Kr–C": 647.8, "Molière": 631.2}, {"distance_Å": 0.3, "r²SCAN": 431.8, "LDA": 431.2, "PBE0": 431.7, "ωB97M-V": 431.8, "Hartree–Fock": 432.5, "MP2": 431.9, "CCSD(T)": 431.8, "ZBL": 455.8, "Kr–C": 438.4, "Molière": 435.4}, {"distance_Å": 0.35, "r²SCAN": 300.5, "LDA": 300.1, "PBE0": 300.5, "ωB97M-V": 300.4, "Hartree–Fock": 301.1, "MP2": 300.6, "CCSD(T)": 300.5, "ZBL": 319.6, "Kr–C": 308.5, "Molière": 314.3}, {"distance_Å": 0.4, "r²SCAN": 212.1, "LDA": 212.0, "PBE0": 212.2, "ωB97M-V": 212.1, "Hartree–Fock": 212.7, "MP2": 212.3, "CCSD(T)": 212.2, "ZBL": 231.0, "Kr–C": 223.5, "Molière": 234.6}, {"distance_Å": 0.45, "r²SCAN": 152.1, "LDA": 152.0, "PBE0": 152.1, "ωB97M-V": 152.1, "Hartree–Fock": 152.5, "MP2": 152.2, "CCSD(T)": 152.1, "ZBL": 171.0, "Kr–C": 165.7, "Molière": 179.6}, {"distance_Å": 0.5, "r²SCAN": 110.8, "LDA": 110.7, "PBE0": 110.9, "ωB97M-V": 110.8, "Hartree–Fock": 111.2, "MP2": 110.9, "CCSD(T)": 110.8, "ZBL": 129.3, "Kr–C": 125.2, "Molière": 140.1}, {"distance_Å": 0.6, "r²SCAN": 61.58, "LDA": 61.46, "PBE0": 61.69, "ωB97M-V": 61.63, "Hartree–Fock": 62.07, "MP2": 61.69, "CCSD(T)": 61.62, "ZBL": 77.48, "Kr–C": 74.75, "Molière": 88.92}, {"distance_Å": 0.7, "r²SCAN": 36.06, "LDA": 35.85, "PBE0": 36.2, "ωB97M-V": 36.15, "Hartree–Fock": 36.71, "MP2": 36.17, "CCSD(T)": 36.15, "ZBL": 48.84, "Kr–C": 46.81, "Molière": 58.59}, {"distance_Å": 0.8, "r²SCAN": 21.79, "LDA": 21.51, "PBE0": 21.95, "ωB97M-V": 21.91, "Hartree–Fock": 22.58, "MP2": 21.9, "CCSD(T)": 21.92, "ZBL": 31.98, "Kr–C": 30.41, "Molière": 39.58}, {"distance_Å": 0.9, "r²SCAN": 13.22, "LDA": 12.94, "PBE0": 13.42, "ωB97M-V": 13.37, "Hartree–Fock": 14.1, "MP2": 13.37, "CCSD(T)": 13.41, "ZBL": 21.56, "Kr–C": 20.35, "Molière": 27.23}, {"distance_Å": 1.0, "r²SCAN": 7.852, "LDA": 7.592, "PBE0": 8.066, "ωB97M-V": 8.004, "Hartree–Fock": 8.724, "MP2": 8.043, "CCSD(T)": 8.066, "ZBL": 14.88, "Kr–C": 13.94, "Molière": 18.98}, {"distance_Å": 1.1, "r²SCAN": 4.406, "LDA": 4.182, "PBE0": 4.62, "ωB97M-V": 4.549, "Hartree–Fock": 5.21, "MP2": 4.645, "CCSD(T)": 4.632, "ZBL": 10.46, "Kr–C": 9.735, "Molière": 13.37}, {"distance_Å": 1.2, "r²SCAN": 2.187, "LDA": 2.004, "PBE0": 2.395, "ωB97M-V": 2.315, "Hartree–Fock": 2.896, "MP2": 2.476, "CCSD(T)": 2.417, "ZBL": 7.48, "Kr–C": 6.9, "Molière": 9.499}, {"distance_Å": 1.3, "r²SCAN": 0.775, "LDA": 0.628, "PBE0": 0.973, "ωB97M-V": 0.888, "Hartree–Fock": 1.386, "MP2": 1.112, "CCSD(T)": 1.007, "ZBL": 5.423, "Kr–C": 4.951, "Molière": 6.797}, {"distance_Å": 1.4, "r²SCAN": -0.1, "LDA": -0.216, "PBE0": 0.089, "ωB97M-V": 0.002, "Hartree–Fock": 0.425, "MP2": 0.284, "CCSD(T)": 0.135, "ZBL": 3.98, "Kr–C": 3.588, "Molière": 4.893}, {"distance_Å": 1.5, "r²SCAN": -0.614, "LDA": -0.707, "PBE0": -0.434, "ωB97M-V": -0.519, "Hartree–Fock": -0.159, "MP2": -0.186, "CCSD(T)": -0.374, "ZBL": 2.955, "Kr–C": 2.622, "Molière": 3.54}], "closest_approach": {"about": "The turning point of a head-on collision with that energy in the centre-of-mass frame, by interpolating each method's energies.", "values": [{"energy_eV": 1, "distance_Å": {"r²SCAN": 1.281, "LDA": 1.268, "PBE0": 1.298, "ωB97M-V": 1.29, "Hartree–Fock": 1.335, "MP2": 1.311, "CCSD(T)": 1.301, "ZBL": 1.896, "Kr–C": 1.82, "Molière": 1.903}, "formulas'_errors_in_%_of_r²SCAN's_distance": {"ZBL": 48.0, "Kr–C": 42.1, "Molière": 48.6}, "of_the_methods_but_Hartree–Fock": {"spread_in_%_of_r²SCAN's_distance": 3.4, "against_ZBL": "all stop the atoms closer together"}}, {"energy_eV": 3, "distance_Å": {"r²SCAN": 1.158, "LDA": 1.149, "PBE0": 1.168, "ωB97M-V": 1.164, "Hartree–Fock": 1.194, "MP2": 1.171, "CCSD(T)": 1.169, "ZBL": 1.495, "Kr–C": 1.457, "Molière": 1.552}, "formulas'_errors_in_%_of_r²SCAN's_distance": {"ZBL": 29.1, "Kr–C": 25.8, "Molière": 34.0}, "of_the_methods_but_Hartree–Fock": {"spread_in_%_of_r²SCAN's_distance": 2.0, "against_ZBL": "all stop the atoms closer together"}}, {"energy_eV": 10, "distance_Å": {"r²SCAN": 0.954, "LDA": 0.949, "PBE0": 0.959, "ωB97M-V": 0.957, "Hartree–Fock": 0.972, "MP2": 0.958, "CCSD(T)": 0.958, "ZBL": 1.113, "Kr–C": 1.092, "Molière": 1.185}, "formulas'_errors_in_%_of_r²SCAN's_distance": {"ZBL": 16.6, "Kr–C": 14.4, "Molière": 24.1}, "of_the_methods_but_Hartree–Fock": {"spread_in_%_of_r²SCAN's_distance": 1.0, "against_ZBL": "all stop the atoms closer together"}}, {"energy_eV": 30, "distance_Å": {"r²SCAN": 0.736, "LDA": 0.735, "PBE0": 0.737, "ωB97M-V": 0.737, "Hartree–Fock": 0.741, "MP2": 0.737, "CCSD(T)": 0.737, "ZBL": 0.816, "Kr–C": 0.803, "Molière": 0.874}, "formulas'_errors_in_%_of_r²SCAN's_distance": {"ZBL": 10.8, "Kr–C": 9.1, "Molière": 18.7}, "of_the_methods_but_Hartree–Fock": {"spread_in_%_of_r²SCAN's_distance": 0.3, "against_ZBL": "all stop the atoms closer together"}}, {"energy_eV": 100, "distance_Å": {"r²SCAN": 0.517, "LDA": 0.517, "PBE0": 0.517, "ωB97M-V": 0.517, "Hartree–Fock": 0.517, "MP2": 0.517, "CCSD(T)": 0.517, "ZBL": 0.549, "Kr–C": 0.542, "Molière": 0.573}, "formulas'_errors_in_%_of_r²SCAN's_distance": {"ZBL": 6.2, "Kr–C": 5.0, "Molière": 11.0}, "of_the_methods_but_Hartree–Fock": {"spread_in_%_of_r²SCAN's_distance": 0.1, "against_ZBL": "all stop the atoms closer together"}}, {"energy_eV": 300, "distance_Å": {"r²SCAN": 0.3502, "LDA": 0.35, "PBE0": 0.3502, "ωB97M-V": 0.3502, "Hartree–Fock": 0.3505, "MP2": 0.3503, "CCSD(T)": 0.3502, "ZBL": 0.3594, "Kr–C": 0.3542, "Molière": 0.3576}, "formulas'_errors_in_%_of_r²SCAN's_distance": {"ZBL": 2.6, "Kr–C": 1.1, "Molière": 2.1}, "of_the_methods_but_Hartree–Fock": {"spread_in_%_of_r²SCAN's_distance": 0.1, "against_ZBL": "all stop the atoms closer together"}}, {"energy_eV": 1000, "distance_Å": {"r²SCAN": 0.197, "LDA": 0.1969, "PBE0": 0.197, "ωB97M-V": 0.197, "Hartree–Fock": 0.197, "MP2": 0.197, "CCSD(T)": 0.197, "ZBL": 0.2058, "Kr–C": 0.2012, "Molière": 0.1973}, "formulas'_errors_in_%_of_r²SCAN's_distance": {"ZBL": 4.5, "Kr–C": 2.2, "Molière": 0.2}, "of_the_methods_but_Hartree–Fock": {"spread_in_%_of_r²SCAN's_distance": 0.0, "against_ZBL": "all stop the atoms closer together"}}, {"energy_eV": 3000, "distance_Å": {"r²SCAN": 0.1056, "LDA": 0.1056, "PBE0": 0.1056, "ωB97M-V": 0.1056, "Hartree–Fock": 0.1056, "MP2": 0.1056, "CCSD(T)": 0.1056, "ZBL": 0.1102, "Kr–C": 0.1082, "Molière": 0.1052}, "formulas'_errors_in_%_of_r²SCAN's_distance": {"ZBL": 4.3, "Kr–C": 2.5, "Molière": -0.4}, "of_the_methods_but_Hartree–Fock": {"spread_in_%_of_r²SCAN's_distance": 0.0, "against_ZBL": "all stop the atoms closer together"}}]}, "momentum_transfer_cross_section": {"about": "The classical scattering integral of 1 − cos θ over the impact area, at that energy in the centre-of-mass frame, by our own quadrature. A calculated curve counts only where it's positive, so the pair's attraction is left out. The nuclear stopping is the energy that the moving atom loses to one at rest, integrated over the impact area, and so is that area times half its loss in a head-on collision. It's for the elements' mean masses, and leaves out electronic stopping.", "values": [{"energy_eV": 100, "area_Å²": {"r²SCAN": 1.07, "LDA": 1.07, "PBE0": 1.07, "ωB97M-V": 1.07, "Hartree–Fock": 1.08, "MP2": 1.07, "CCSD(T)": 1.07, "ZBL": 1.24, "Kr–C": 1.21, "Molière": 1.4}, "formulas'_errors_in_%_of_r²SCAN's_area": {"ZBL": 15.7, "Kr–C": 12.8, "Molière": 30.3}, "nuclear_stopping": {"H on Cd": {"energy_in_the_laboratory_eV": 101, "eV_Å²": {"r²SCAN": 1.91, "ZBL": 2.21}}, "Cd on H": {"energy_in_the_laboratory_eV": 11252, "eV_Å²": {"r²SCAN": 213.0, "ZBL": 246.0}}}}, {"energy_eV": 300, "area_Å²": {"r²SCAN": 0.523, "LDA": 0.522, "PBE0": 0.523, "ωB97M-V": 0.523, "Hartree–Fock": 0.523, "MP2": 0.523, "CCSD(T)": 0.523, "ZBL": 0.564, "Kr–C": 0.55, "Molière": 0.589}, "formulas'_errors_in_%_of_r²SCAN's_area": {"ZBL": 8.0, "Kr–C": 5.3, "Molière": 12.8}, "nuclear_stopping": {"H on Cd": {"energy_in_the_laboratory_eV": 303, "eV_Å²": {"r²SCAN": 2.79, "ZBL": 3.01}}, "Cd on H": {"energy_in_the_laboratory_eV": 33757, "eV_Å²": {"r²SCAN": 311.0, "ZBL": 336.0}}}}, {"energy_eV": 1000, "area_Å²": {"r²SCAN": 0.192, "LDA": 0.192, "PBE0": 0.192, "ωB97M-V": 0.192, "Hartree–Fock": 0.192, "MP2": 0.192, "CCSD(T)": 0.192, "ZBL": 0.204, "Kr–C": 0.197, "Molière": 0.194}, "formulas'_errors_in_%_of_r²SCAN's_area": {"ZBL": 6.2, "Kr–C": 2.3, "Molière": 1.1}, "nuclear_stopping": {"H on Cd": {"energy_in_the_laboratory_eV": 1009, "eV_Å²": {"r²SCAN": 3.42, "ZBL": 3.63}}, "Cd on H": {"energy_in_the_laboratory_eV": 112522, "eV_Å²": {"r²SCAN": 381.0, "ZBL": 405.0}}}}, {"energy_eV": 3000, "area_Å²": {"r²SCAN": 0.0614, "LDA": 0.0614, "PBE0": 0.0614, "ωB97M-V": 0.0614, "Hartree–Fock": 0.0614, "MP2": 0.0614, "CCSD(T)": 0.0614, "ZBL": 0.0668, "Kr–C": 0.0641, "Molière": 0.0614}, "formulas'_errors_in_%_of_r²SCAN's_area": {"ZBL": 8.8, "Kr–C": 4.4, "Molière": 0.0}, "nuclear_stopping": {"H on Cd": {"energy_in_the_laboratory_eV": 3027, "eV_Å²": {"r²SCAN": 3.27, "ZBL": 3.56}}, "Cd on H": {"energy_in_the_laboratory_eV": 337565, "eV_Å²": {"r²SCAN": 365.0, "ZBL": 397.0}}}}]}, "electronic_states": {"about": "In r²SCAN. The screening is the energy as a share of the bare nuclei's repulsion. The spin is the excess of electrons with one spin over those with the other, or 2S. Where S² is well over S(S + 1), the determinant mixes several spin states, and its spin needn't be the true ground state's. Other methods' spins are given where their lowest configuration's differs. A dipole is positive if the second atom's end is. The next configuration's energy is over the lowest's, and is given only where one that was run lies within 1 eV. It has to differ in its numbers of σ, π, δ or φ electrons, or of doubly filled orbitals.", "values": [{"distance_Å": 0.05, "screening": 0.652, "electrons": "21 σ, 20 π, 8 δ", "spin": 1, "S²": 0.76, "highest_filled_level_eV": -3.11, "dipole_D": -0.16, "next_configuration_eV": 0.1, "starts_tried": 5}, {"distance_Å": 0.07, "screening": 0.57, "electrons": "21 σ, 20 π, 8 δ", "spin": 1, "S²": 0.76, "highest_filled_level_eV": -3.11, "dipole_D": -0.16, "next_configuration_eV": 0.11, "starts_tried": 6}, {"distance_Å": 0.1, "screening": 0.474, "electrons": "21 σ, 20 π, 8 δ", "spin": 1, "S²": 0.76, "highest_filled_level_eV": -3.12, "dipole_D": -0.18, "next_configuration_eV": 0.16, "starts_tried": 6}, {"distance_Å": 0.125, "screening": 0.409, "electrons": "21 σ, 20 π, 8 δ", "spin": 1, "S²": 0.76, "highest_filled_level_eV": -3.13, "dipole_D": -0.2, "next_configuration_eV": 0.19, "starts_tried": 6}, {"distance_Å": 0.15, "screening": 0.357, "electrons": "21 σ, 20 π, 8 δ", "spin": 1, "S²": 0.76, "highest_filled_level_eV": -3.14, "dipole_D": -0.22, "next_configuration_eV": 0.2, "starts_tried": 6}, {"distance_Å": 0.2, "screening": 0.281, "electrons": "21 σ, 20 π, 8 δ", "spin": 1, "S²": 0.76, "highest_filled_level_eV": -3.14, "dipole_D": -0.22, "next_configuration_eV": 0.21, "starts_tried": 6}, {"distance_Å": 0.25, "screening": 0.229, "electrons": "21 σ, 20 π, 8 δ", "spin": 1, "S²": 0.76, "highest_filled_level_eV": -3.17, "dipole_D": -0.21, "next_configuration_eV": 0.28, "starts_tried": 6}, {"distance_Å": 0.3, "screening": 0.187, "electrons": "21 σ, 20 π, 8 δ", "spin": 1, "S²": 0.76, "highest_filled_level_eV": -3.21, "dipole_D": -0.21, "next_configuration_eV": 0.38, "starts_tried": 6}, {"distance_Å": 0.35, "screening": 0.152, "electrons": "21 σ, 20 π, 8 δ", "spin": 1, "S²": 0.76, "highest_filled_level_eV": -3.24, "dipole_D": -0.2, "next_configuration_eV": 0.45, "starts_tried": 6}, {"distance_Å": 0.4, "screening": 0.123, "electrons": "21 σ, 20 π, 8 δ", "spin": 1, "S²": 0.76, "highest_filled_level_eV": -3.27, "dipole_D": -0.2, "next_configuration_eV": 0.49, "starts_tried": 6}, {"distance_Å": 0.45, "screening": 0.099, "electrons": "21 σ, 20 π, 8 δ", "spin": 1, "S²": 0.76, "highest_filled_level_eV": -3.28, "dipole_D": -0.21, "next_configuration_eV": 0.51, "starts_tried": 6}, {"distance_Å": 0.5, "screening": 0.0801, "electrons": "21 σ, 20 π, 8 δ", "spin": 1, "S²": 0.76, "highest_filled_level_eV": -3.29, "dipole_D": -0.23, "next_configuration_eV": 0.53, "starts_tried": 6}, {"distance_Å": 0.6, "screening": 0.0535, "electrons": "21 σ, 20 π, 8 δ", "spin": 1, "S²": 0.76, "highest_filled_level_eV": -3.33, "dipole_D": -0.33, "next_configuration_eV": 0.62, "starts_tried": 6}, {"distance_Å": 0.7, "screening": 0.0365, "electrons": "21 σ, 20 π, 8 δ", "spin": 1, "S²": 0.76, "highest_filled_level_eV": -3.41, "dipole_D": -0.48, "next_configuration_eV": 0.8, "starts_tried": 6}, {"distance_Å": 0.8, "screening": 0.0252, "electrons": "21 σ, 20 π, 8 δ", "spin": 1, "S²": 0.75, "highest_filled_level_eV": -3.52, "dipole_D": -0.62, "starts_tried": 6}, {"distance_Å": 0.9, "screening": 0.0172, "electrons": "21 σ, 20 π, 8 δ", "spin": 1, "S²": 0.75, "highest_filled_level_eV": -3.66, "dipole_D": -0.69, "starts_tried": 6}, {"distance_Å": 1.0, "screening": 0.0114, "electrons": "21 σ, 20 π, 8 δ", "spin": 1, "S²": 0.75, "highest_filled_level_eV": -3.81, "dipole_D": -0.67, "starts_tried": 6}, {"distance_Å": 1.1, "screening": 0.00701, "electrons": "21 σ, 20 π, 8 δ", "spin": 1, "S²": 0.75, "highest_filled_level_eV": -3.97, "dipole_D": -0.59, "starts_tried": 6}, {"distance_Å": 1.2, "screening": 0.0038, "electrons": "21 σ, 20 π, 8 δ", "spin": 1, "S²": 0.75, "highest_filled_level_eV": -4.11, "dipole_D": -0.45, "starts_tried": 6}, {"distance_Å": 1.3, "screening": 0.00146, "electrons": "21 σ, 20 π, 8 δ", "spin": 1, "S²": 0.75, "highest_filled_level_eV": -4.24, "dipole_D": -0.28, "starts_tried": 6}, {"distance_Å": 1.4, "screening": -0.000202, "electrons": "21 σ, 20 π, 8 δ", "spin": 1, "S²": 0.76, "highest_filled_level_eV": -4.37, "dipole_D": -0.09, "starts_tried": 6}, {"distance_Å": 1.5, "screening": -0.00133, "electrons": "21 σ, 20 π, 8 δ", "spin": 1, "S²": 0.76, "highest_filled_level_eV": -4.5, "dipole_D": 0.12, "starts_tried": 6}]}, "convergence_with_the_basis": [{"distance_Å": 0.1, "r²SCAN_eV": {"double_zeta": 3275.9, "triple_zeta": 3274.5, "quadruple_zeta": 3274.2}, "triple_over_quadruple_in_%": 0.0}, {"distance_Å": 0.35, "r²SCAN_eV": {"double_zeta": 300.7, "triple_zeta": 300.5, "quadruple_zeta": 300.3}, "triple_over_quadruple_in_%": 0.1}, {"distance_Å": 0.7, "r²SCAN_eV": {"double_zeta": 36.39, "triple_zeta": 36.06, "quadruple_zeta": 35.94}, "triple_over_quadruple_in_%": 0.3}, {"distance_Å": 1.2, "r²SCAN_eV": {"double_zeta": 2.25, "triple_zeta": 2.187, "quadruple_zeta": 2.179}, "triple_over_quadruple_in_%": 0.3}], "against_VASP": {"about": "How close VASP's PAW files can come. These are other runs than those above: r²SCAN without spin and with Fermi smearing of 0.3 eV, for the pair and its atoms, so that both codes treat spin and occupations alike. The values are free energies. VASP had its PBE-made files, a cubic box of 11 Å and the stated cutoff. Its error is against PySCF with all electrons, and includes those of its frozen cores, its overlapping spheres, its cutoff and its box, and that of PySCF's basis. The box's reached 3.5% in tests with Cs, at 3 eV. VASP's error is given as a percentage only where the all-electron repulsion is over 3 eV. A null is a run that didn't converge or finish, as VASP's may not where its spheres overlap far.", "values": [{"distance_Å": 0.4, "all_electrons_eV": 211.2, "VASP_eV": {"H and Cd at 400 eV": 178.6, "H_h_GW and Cd_sv_GW at 900 eV": 236.1}, "error_in_%": {"H and Cd at 400 eV": -15.4, "H_h_GW and Cd_sv_GW at 900 eV": 11.8}}, {"distance_Å": 0.45, "all_electrons_eV": 151.1, "VASP_eV": {"H and Cd at 400 eV": 137.6, "H_h_GW and Cd_sv_GW at 900 eV": 174.0}, "error_in_%": {"H and Cd at 400 eV": -8.9, "H_h_GW and Cd_sv_GW at 900 eV": 15.1}}, {"distance_Å": 0.5, "all_electrons_eV": 109.8, "VASP_eV": {"H and Cd at 400 eV": 106.6, "H_h_GW and Cd_sv_GW at 900 eV": 128.5}, "error_in_%": {"H and Cd at 400 eV": -2.9, "H_h_GW and Cd_sv_GW at 900 eV": 17.0}}, {"distance_Å": 0.6, "all_electrons_eV": 60.66, "VASP_eV": {"H and Cd at 400 eV": 64.47, "H_h_GW and Cd_sv_GW at 900 eV": 70.53}, "error_in_%": {"H and Cd at 400 eV": 6.3, "H_h_GW and Cd_sv_GW at 900 eV": 16.3}}, {"distance_Å": 0.7, "all_electrons_eV": 35.18, "VASP_eV": {"H and Cd at 400 eV": 38.99, "H_h_GW and Cd_sv_GW at 900 eV": 39.24}, "error_in_%": {"H and Cd at 400 eV": 10.8, "H_h_GW and Cd_sv_GW at 900 eV": 11.5}}, {"distance_Å": 0.8, "all_electrons_eV": 20.95, "VASP_eV": {"H and Cd at 400 eV": 23.31, "H_h_GW and Cd_sv_GW at 900 eV": 22.25}, "error_in_%": {"H and Cd at 400 eV": 11.3, "H_h_GW and Cd_sv_GW at 900 eV": 6.2}}, {"distance_Å": 0.9, "all_electrons_eV": 12.42, "VASP_eV": {"H and Cd at 400 eV": 13.62, "H_h_GW and Cd_sv_GW at 900 eV": 12.73}, "error_in_%": {"H and Cd at 400 eV": 9.7, "H_h_GW and Cd_sv_GW at 900 eV": 2.5}}, {"distance_Å": 1.0, "all_electrons_eV": 7.067, "VASP_eV": {"H and Cd at 400 eV": 7.619, "H_h_GW and Cd_sv_GW at 900 eV": 7.114}, "error_in_%": {"H and Cd at 400 eV": 7.8, "H_h_GW and Cd_sv_GW at 900 eV": 0.7}}, {"distance_Å": 1.1, "all_electrons_eV": 3.63, "VASP_eV": {"H and Cd at 400 eV": 3.892, "H_h_GW and Cd_sv_GW at 900 eV": 3.636}, "error_in_%": {"H and Cd at 400 eV": 7.2, "H_h_GW and Cd_sv_GW at 900 eV": 0.2}}, {"distance_Å": 1.2, "all_electrons_eV": 1.414, "VASP_eV": {"H and Cd at 400 eV": 1.558, "H_h_GW and Cd_sv_GW at 900 eV": 1.418}}, {"distance_Å": 1.3, "all_electrons_eV": 0.001, "VASP_eV": {"H and Cd at 400 eV": 0.088, "H_h_GW and Cd_sv_GW at 900 eV": 0.006}}, {"distance_Å": 1.4, "all_electrons_eV": -0.878, "VASP_eV": {"H and Cd at 400 eV": -0.821, "H_h_GW and Cd_sv_GW at 900 eV": -0.871}}, {"distance_Å": 1.5, "all_electrons_eV": -1.397, "VASP_eV": {"H and Cd at 400 eV": -1.359, "H_h_GW and Cd_sv_GW at 900 eV": -1.389}}]}, "run_times": ["a free atom's levels in PySCF, in r²SCAN and then Hartree–Fock, to choose its frozen core, 2 runs (1 atoms): 2 to 3 s each on 16 vCPUs (AMD EPYC).", "all-electron runs of a free atom in PySCF: a search of its configurations in r²SCAN, and then LDA, PBE0, ωB97M-V, Hartree–Fock, MP2 and CCSD(T), 2 runs (1 atoms): 9 to 64 s each on 16 vCPUs (AMD EPYC).", "all-electron runs of the pair at each distance in PySCF: a search of its configurations in r²SCAN, and then LDA, PBE0, ωB97M-V, Hartree–Fock, MP2 and CCSD(T) (2 atoms): 647 s on 32 vCPUs (AMD EPYC).", "a search of the pair's configurations, in all-electron Hartree–Fock in PySCF (2 atoms): 83 s on 16 vCPUs (AMD EPYC).", "all-electron r²SCAN single points without spin in PySCF, of the pair and its atoms (2 atoms): 26 s on 16 vCPUs (AMD EPYC)."]}